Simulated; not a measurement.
{"series": "Guests at the coincidence interface of Cu(111) with Mo(110)", "what_changes": "the guest", "about": "These values are gathered from the members' own records, and the series may have further members that aren't given here. A pair of members is compared in the methods that have both. The methods disagree on it if two put it in opposite orders, each by more than any stated margin, and it's otherwise too close to tell if one is within that margin. Signs are counted likewise. A percentage is null where the mean size is within the margin. Agreement between methods doesn't show that they're right.", "quantities": [{"quantity": "segregation energy, in eV: the guest's lowest form at the interface less its lowest in the bulk, so negative where it's bound", "methods_and_checks": [{"for": ["H", "C", "N", "O", "Al", "S", "Cl", "Ti", "Ag", "Sn"], "about": "r²SCAN relaxations, from a learned potential's search, with the other methods as single points on those structures, scaled to their own lattices. They're at 0 K, with one guest in a small periodic cell. In our tests on 6 cases at interfaces, twice the area moved the lowest segregation energy by 0.04 eV on average (8% of the mean size, and at most 0.11 eV), and the change in the work of separation by 0.07 eV on average (8% of the mean size, and at most 0.18 eV). Harder searches on other potentials found a form over 0.05 eV lower, in the bulk or at the interface, in none of 20 random cases, and on the faces in 4 of 20. None of those tests had a compound wire or SiO2. Too few measurements could be compared to pass or fail our segregation energies at interfaces. Against the only one, a loosely measured enthalpy at Al's interface with Al₂O₃, r²SCAN bound the guest too weakly, by 57% of the measured size."}, {"for": ["Mn", "Co"], "about": "r²SCAN relaxations, from a learned potential's search, with the other methods as single points on those structures, scaled to their own lattices. They're at 0 K, with one guest in a small periodic cell. In our tests on 6 cases at interfaces, twice the area moved the lowest segregation energy by 0.04 eV on average (8% of the mean size, and at most 0.11 eV), and the change in the work of separation by 0.07 eV on average (8% of the mean size, and at most 0.18 eV). Harder searches on other potentials found a form over 0.05 eV lower, in the bulk or at the interface, in none of 20 random cases, and on the faces in 4 of 20. None of those tests had a compound wire or SiO2. Too few measurements could be compared to pass or fail our segregation energies at interfaces. Against the only one, a loosely measured enthalpy at Al's interface with Al₂O₃, r²SCAN bound the guest too weakly, by 57% of the measured size."}], "members": [{"member": "H", "r²SCAN": -0.42, "PBEsol": -0.39, "RPBE": -0.45}, {"member": "C", "r²SCAN": -1.99, "PBEsol": -1.96, "RPBE": -2.03}, {"member": "N", "r²SCAN": -2.25, "PBEsol": -2.38, "RPBE": -2.58}, {"member": "O", "r²SCAN": -1.61, "PBEsol": -1.69, "RPBE": -1.66}, {"member": "Al", "r²SCAN": -0.23, "PBEsol": -0.17, "RPBE": -0.23}, {"member": "S", "r²SCAN": -0.73, "PBEsol": -0.7, "RPBE": -0.83}, {"member": "Cl", "r²SCAN": -0.46, "PBEsol": -0.52, "RPBE": -0.52}, {"member": "Ti", "r²SCAN": -0.56, "PBEsol": -0.49, "RPBE": -0.57}, {"member": "Mn", "r²SCAN": -0.14, "PBEsol": -0.22, "RPBE": -0.2}, {"member": "Co", "note": "In PBEsol, at the interface, there's no value. Another form or spin state lies over 0.05 eV below r²SCAN's lowest there, in that method.", "r²SCAN": -0.24, "RPBE": -0.34}, {"member": "Ag", "r²SCAN": -0.08, "PBEsol": -0.09, "RPBE": -0.15}, {"member": "Sn", "r²SCAN": -0.4, "PBEsol": -0.36, "RPBE": -0.47}], "agreement": {"margin": 0.05, "RPBE against r²SCAN": {"on_each_member's_sign": {"agree": 12, "disagree": 0}, "on_each_pair's_order": {"agree": 59, "disagree": 0, "too_close_to_tell": 7}, "mean_difference": -0.0767, "mean_absolute_difference_as_percent_of_the_mean_size": 10.1, "mean_absolute_difference_in_changes_between_members_as_percent_of_their_mean_size": 9.7}, "PBEsol against r²SCAN": {"on_each_member's_sign": {"agree": 11, "disagree": 0}, "on_each_pair's_order": {"agree": 51, "disagree": 0, "too_close_to_tell": 4}, "mean_difference": -0.00909, "mean_absolute_difference_as_percent_of_the_mean_size": 7.0, "mean_absolute_difference_in_changes_between_members_as_percent_of_their_mean_size": 9.2}}}, {"quantity": "change in the ideal work of separation, in eV for each guest, when the interface is parted into two free faces, with the guest on the face of the wire", "methods_and_checks": [{"for": ["H", "C", "N", "O", "Al", "S", "Cl", "Ti", "Ag", "Sn"], "about": "r²SCAN relaxations, from a learned potential's search, with the other methods as single points on those structures, scaled to their own lattices. They're at 0 K, with one guest in a small periodic cell. In our tests on 6 cases at interfaces, twice the area moved the lowest segregation energy by 0.04 eV on average (8% of the mean size, and at most 0.11 eV), and the change in the work of separation by 0.07 eV on average (8% of the mean size, and at most 0.18 eV). Harder searches on other potentials found a form over 0.05 eV lower, in the bulk or at the interface, in none of 20 random cases, and on the faces in 4 of 20. None of those tests had a compound wire or SiO2. This sort missed its lab check, of the sign of a guest's effect on adhesion. With the guest in the lowest form that counted on either face, r²SCAN (in some cases r²SCAN+rVV10) had the right sign in 12 of 13 cases where it lowers a measured adhesion, and in 6 of 11 where it raises one (3 of 11 before we found values on oxides' faces unsound, and stopped counting them). With the guest kept on the wire's face those were 9 of 13 and 9 of 11. Most of the measurements are loose, and a bare face can be far more reactive than a real one."}, {"for": ["Mn", "Co"], "about": "r²SCAN relaxations, from a learned potential's search, with the other methods as single points on those structures, scaled to their own lattices. They're at 0 K, with one guest in a small periodic cell. In our tests on 6 cases at interfaces, twice the area moved the lowest segregation energy by 0.04 eV on average (8% of the mean size, and at most 0.11 eV), and the change in the work of separation by 0.07 eV on average (8% of the mean size, and at most 0.18 eV). Harder searches on other potentials found a form over 0.05 eV lower, in the bulk or at the interface, in none of 20 random cases, and on the faces in 4 of 20. None of those tests had a compound wire or SiO2. This sort missed its lab check, of the sign of a guest's effect on adhesion. With the guest in the lowest form that counted on either face, r²SCAN (in some cases r²SCAN+rVV10) had the right sign in 12 of 13 cases where it lowers a measured adhesion, and in 6 of 11 where it raises one (3 of 11 before we found values on oxides' faces unsound, and stopped counting them). With the guest kept on the wire's face those were 9 of 13 and 9 of 11. Most of the measurements are loose, and a bare face can be far more reactive than a real one."}], "members": [{"member": "H", "note": "The clean Cu parts more easily within itself, so this isn't where the joint would break, and its own atoms may also gain by staying on the other face.", "r²SCAN": -0.35, "PBEsol": -0.28, "RPBE": -0.19}, {"member": "C", "note": "The clean Cu parts more easily within itself, so this isn't where the joint would break, and its own atoms may also gain by staying on the other face.", "r²SCAN": 1.67, "PBEsol": 1.64, "RPBE": 1.81}, {"member": "N", "note": "The clean Cu parts more easily within itself, so this isn't where the joint would break, and its own atoms may also gain by staying on the other face.", "r²SCAN": 1.57, "PBEsol": 1.67, "RPBE": 1.9}, {"member": "O", "note": "The clean Cu parts more easily within itself, so this isn't where the joint would break, and its own atoms may also gain by staying on the other face.", "r²SCAN": -0.28, "PBEsol": -0.34, "RPBE": -0.18}, {"member": "Al", "note": "The clean Cu parts more easily within itself, so this isn't where the joint would break, and its own atoms may also gain by staying on the other face.", "r²SCAN": 0.05, "PBEsol": -0.01, "RPBE": 0.2}, {"member": "S", "note": "The clean Cu parts more easily within itself, so this isn't where the joint would break, and its own atoms may also gain by staying on the other face.", "r²SCAN": -1.49, "PBEsol": -1.27, "RPBE": -1.18}, {"member": "Cl", "note": "The clean Cu parts more easily within itself, so this isn't where the joint would break, and its own atoms may also gain by staying on the other face.", "r²SCAN": -3.36, "PBEsol": -3.07, "RPBE": -2.92}, {"member": "Ti", "note": "The clean Cu parts more easily within itself, so this isn't where the joint would break, and its own atoms may also gain by staying on the other face.", "r²SCAN": 0.46, "PBEsol": 0.4, "RPBE": 0.49}, {"member": "Mn", "note": "The clean Cu parts more easily within itself, so this isn't where the joint would break, and its own atoms may also gain by staying on the other face.", "r²SCAN": 0.01, "PBEsol": 0.28, "RPBE": 0.26}, {"member": "Co", "note": "In PBEsol, at the interface, there's no value. Another form or spin state lies over 0.05 eV below r²SCAN's lowest there, in that method. The clean Cu parts more easily within itself, so this isn't where the joint would break, and its own atoms may also gain by staying on the other face.", "r²SCAN": 0.25, "RPBE": 0.37}, {"member": "Ag", "note": "The clean Cu parts more easily within itself, so this isn't where the joint would break, and its own atoms may also gain by staying on the other face.", "r²SCAN": -0.52, "PBEsol": -0.46, "RPBE": -0.37}, {"member": "Sn", "note": "The clean Cu parts more easily within itself, so this isn't where the joint would break, and its own atoms may also gain by staying on the other face.", "r²SCAN": -1.12, "PBEsol": -1.08, "RPBE": -0.73}], "agreement": {"margin": 0.05, "RPBE against r²SCAN": {"on_each_member's_sign": {"agree": 10, "disagree": 0, "too_close_to_tell": 2}, "on_each_pair's_order": {"agree": 63, "disagree": 1, "too_close_to_tell": 2}, "mean_difference": 0.214, "mean_absolute_difference_as_percent_of_the_mean_size": 23.1, "mean_absolute_difference_in_changes_between_members_as_percent_of_their_mean_size": 9.8}, "PBEsol against r²SCAN": {"on_each_member's_sign": {"agree": 9, "disagree": 0, "too_close_to_tell": 2}, "on_each_pair's_order": {"agree": 52, "disagree": 1, "too_close_to_tell": 2}, "mean_difference": 0.0764, "mean_absolute_difference_as_percent_of_the_mean_size": 11.6, "mean_absolute_difference_in_changes_between_members_as_percent_of_their_mean_size": 9.6}}}, {"quantity": "change in the ideal work of separation, in eV for each guest, when the interface is parted into two free faces, with the guest on the face of the other material", "methods_and_checks": [{"for": ["H", "C", "N", "O", "Al", "S", "Cl", "Ti", "Ag", "Sn"], "about": "r²SCAN relaxations, from a learned potential's search, with the other methods as single points on those structures, scaled to their own lattices. They're at 0 K, with one guest in a small periodic cell. In our tests on 6 cases at interfaces, twice the area moved the lowest segregation energy by 0.04 eV on average (8% of the mean size, and at most 0.11 eV), and the change in the work of separation by 0.07 eV on average (8% of the mean size, and at most 0.18 eV). Harder searches on other potentials found a form over 0.05 eV lower, in the bulk or at the interface, in none of 20 random cases, and on the faces in 4 of 20. None of those tests had a compound wire or SiO2. This sort missed its lab check, of the sign of a guest's effect on adhesion. With the guest in the lowest form that counted on either face, r²SCAN (in some cases r²SCAN+rVV10) had the right sign in 12 of 13 cases where it lowers a measured adhesion, and in 6 of 11 where it raises one (3 of 11 before we found values on oxides' faces unsound, and stopped counting them). With the guest kept on the wire's face those were 9 of 13 and 9 of 11. Most of the measurements are loose, and a bare face can be far more reactive than a real one."}, {"for": ["Mn", "Co"], "about": "r²SCAN relaxations, from a learned potential's search, with the other methods as single points on those structures, scaled to their own lattices. They're at 0 K, with one guest in a small periodic cell. In our tests on 6 cases at interfaces, twice the area moved the lowest segregation energy by 0.04 eV on average (8% of the mean size, and at most 0.11 eV), and the change in the work of separation by 0.07 eV on average (8% of the mean size, and at most 0.18 eV). Harder searches on other potentials found a form over 0.05 eV lower, in the bulk or at the interface, in none of 20 random cases, and on the faces in 4 of 20. None of those tests had a compound wire or SiO2. This sort missed its lab check, of the sign of a guest's effect on adhesion. With the guest in the lowest form that counted on either face, r²SCAN (in some cases r²SCAN+rVV10) had the right sign in 12 of 13 cases where it lowers a measured adhesion, and in 6 of 11 where it raises one (3 of 11 before we found values on oxides' faces unsound, and stopped counting them). With the guest kept on the wire's face those were 9 of 13 and 9 of 11. Most of the measurements are loose, and a bare face can be far more reactive than a real one."}], "members": [{"member": "H", "note": "The clean Cu parts more easily within itself, so this isn't where the joint would break, and its own atoms may also gain by staying on the other face.", "r²SCAN": -0.78, "PBEsol": -0.71, "RPBE": -0.7}, {"member": "C", "note": "The clean Cu parts more easily within itself, so this isn't where the joint would break, and its own atoms may also gain by staying on the other face.", "r²SCAN": -0.76, "PBEsol": -0.77, "RPBE": -0.93}, {"member": "N", "note": "The clean Cu parts more easily within itself, so this isn't where the joint would break, and its own atoms may also gain by staying on the other face.", "r²SCAN": -1.55, "PBEsol": -1.39, "RPBE": -1.12}, {"member": "O", "note": "The clean Cu parts more easily within itself, so this isn't where the joint would break, and its own atoms may also gain by staying on the other face.", "r²SCAN": -2.71, "PBEsol": -2.8, "RPBE": -2.58}, {"member": "Al", "note": "The clean Cu parts more easily within itself, so this isn't where the joint would break, and its own atoms may also gain by staying on the other face.", "r²SCAN": 0.58, "PBEsol": 0.55, "RPBE": 0.57}, {"member": "S", "note": "The clean Cu parts more easily within itself, so this isn't where the joint would break, and its own atoms may also gain by staying on the other face.", "r²SCAN": -3.23, "PBEsol": -3.03, "RPBE": -2.92}, {"member": "Cl", "note": "The clean Cu parts more easily within itself, so this isn't where the joint would break, and its own atoms may also gain by staying on the other face.", "r²SCAN": -4.24, "PBEsol": -4.06, "RPBE": -3.85}, {"member": "Ti", "note": "The clean Cu parts more easily within itself, so this isn't where the joint would break, and its own atoms may also gain by staying on the other face.", "r²SCAN": 0.56, "PBEsol": 0.71, "RPBE": 0.72}, {"member": "Mn", "note": "The clean Cu parts more easily within itself, so this isn't where the joint would break, and its own atoms may also gain by staying on the other face.", "r²SCAN": 0.28, "PBEsol": 0.61, "RPBE": 0.42}, {"member": "Co", "note": "In PBEsol, at the interface, there's no value. Another form or spin state lies over 0.05 eV below r²SCAN's lowest there, in that method. The clean Cu parts more easily within itself, so this isn't where the joint would break, and its own atoms may also gain by staying on the other face.", "r²SCAN": 0.4, "RPBE": 0.16}, {"member": "Ag", "note": "The clean Cu parts more easily within itself, so this isn't where the joint would break, and its own atoms may also gain by staying on the other face.", "r²SCAN": -0.43, "PBEsol": -0.34, "RPBE": -0.54}, {"member": "Sn", "note": "The clean Cu parts more easily within itself, so this isn't where the joint would break, and its own atoms may also gain by staying on the other face.", "r²SCAN": -1.22, "PBEsol": -1.12, "RPBE": -1.03}], "agreement": {"margin": 0.05, "RPBE against r²SCAN": {"on_each_member's_sign": {"agree": 12, "disagree": 0}, "on_each_pair's_order": {"agree": 63, "disagree": 1, "too_close_to_tell": 2}, "mean_difference": 0.108, "mean_absolute_difference_as_percent_of_the_mean_size": 14.1, "mean_absolute_difference_in_changes_between_members_as_percent_of_their_mean_size": 13.8}, "PBEsol against r²SCAN": {"on_each_member's_sign": {"agree": 11, "disagree": 0}, "on_each_pair's_order": {"agree": 52, "disagree": 1, "too_close_to_tell": 2}, "mean_difference": 0.105, "mean_absolute_difference_as_percent_of_the_mean_size": 8.6, "mean_absolute_difference_in_changes_between_members_as_percent_of_their_mean_size": 7.5}}}]}